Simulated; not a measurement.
{"formula": "Ni5Te", "space_group": "P-62m", "property": "Bader charges", "method": {"name": "r²SCAN, with Bader's analysis of the density", "program": "our DFT code", "known_error": "In our tests on over 100 crystals, our DFT code's and VASP's mean charges of an element differed by 0.01 e in the median, and by about 0.3 e at most, in perchlorates, where our DFT code's match a calculation with all the electrons."}, "notes": ["A Bader charge is not an oxidation state: in a salt it's usually smaller, and in an alloy it also counts how the atoms share the space.", "Our own script averages the atoms' charges, and gives any maximum of the density on a bond between two like atoms of a non-metal or metalloid to those atoms.", "Electrons between the atoms, as in an electride, count as an atom's unless the density has a maximum there.", "The values leave out spin–orbit coupling."], "caution": "The crystal's structure or ground state is in some doubt; see the notes after the results.", "values": {"mean_charges_e": {"Ni": -0.02, "Te": 0.1}, "mean_basin_volumes_Å3": {"Ni": 10.9, "Te": 16.9}}, "structure": {"cell": {"a": 4.435, "c": 4.198}, "sites": [["Ni", "2c", "1/3", "2/3", 0], ["Ni", "3g", 0.3464, 0, 0.5], ["Te", "1a", 0, 0, 0]], "relaxed_in": "r²SCAN", "starting_structure": "a calculated one from the Alexandria database"}, "ground_state": {"method": "r²SCAN", "program": "our DFT code", "energy_above_hull_meV_per_atom": 152, "magnetic_order": "antiferromagnetic", "kind_of_order_is_decided_in_this_method": false}, "notes_on_the_results": {"notes": ["The remaining notes are on the crystal's structure and ground state.", "The magnetic order is undecided, since the lowest states are too close to rank with confidence. DFT often gives a metal weak moments that the real one lacks, so this one's may not be real."]}, "run_times": {"this_property": ["Our DFT code, r²SCAN single point with Bader charges (12 atoms, 726 k-points, spin-polarised): 23 s on 16 vCPUs (Intel Xeon)."]}}